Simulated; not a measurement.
{"formula": "Rb2RuO2F4", "space_group": "C2/m", "property": "effective masses", "method": {"name": "r²SCAN without spin–orbit coupling or phonons, as the bare bands' conductivity masses, averaged over each edge's carriers at 300 K", "program": "The DFT code and BoltzTraP2 26.3.1"}, "notes": ["A carrier's mass is the harmonic mean over directions.", "The distance to the next band is the least at one k-point, among the states within 0.1 eV of the edge.", "Values are capped at 50 mₑ. A heavier mass is only rough, and the interpolation's noise can make it far too light.", "Coordinates of k are in the reciprocal axes of the conventional cell.", "The remaining notes are on the crystal's structure and ground state.", "The gap in r²SCAN is typically 20 to 30% too narrow, by our tests."], "caution": "Some of these results are doubtful; see the notes after them.", "structure": {"cell": {"a": 10.044, "b": 6.096, "c": 4.77, "beta": 90.79}, "sites": [["Rb", "4i", 0.3395, 0, 0.7041], ["Ru", "2a", 0, 0, 0], ["O", "4i", 0.131, 0, 0.2338], ["F", "8j", 0.0886, 0.2366, 0.7887]], "relaxed_in": "r²SCAN", "starting_structure": "a calculated one from the Alexandria database"}, "values": {"electron_mass_mₑ": 10, "electron_masses_by_direction_mₑ": {"along b": 4.7, "normal to the ab plane": 20, "along a": 27}, "electron_density_of_states_mass_mₑ": 13, "effective_density_of_conduction_states_at_300_K_per_cm3": 1.2e+21, "conduction_bottom_at": "zone-boundary point k = (0.5, 0.5, −0.5)", "distance_to_the_next_conduction_band_eV": 0.04, "hole_mass_mₑ": 18, "hole_masses_by_direction_mₑ": {"along b": 6.6, "at 2° from c": "over 50", "at 2° from the normal to the bc plane": "over 50"}, "hole_density_of_states_mass_mₑ": 26, "effective_density_of_valence_states_at_300_K_per_cm3": 3.3e+21, "valence_top_at": "near k = (0.04, 0.46, −0.3)", "distance_to_the_next_valence_band_eV": 1.51}, "ground_state": {"method": "r²SCAN", "program": "dft", "energy_above_hull_meV_per_atom": 0, "magnetic_order": "none"}, "notes_on_the_results": {"notes": ["Holes, whose edge lies at a point near k = (0.04, 0.46, −0.3): 6.56 mₑ along b, 79 at 2° from c and 190 at 2° from the normal to the bc plane, with a harmonic mean of 17.6. Their density-of-states mass, with all bands and valleys, is 25.8 mₑ. At the edge's own wavevector, the next band lies 1.72 eV lower. Among the states within 0.1 eV of the edge, that vertical distance falls to about 1.51 eV.", "The gap of these bands, 1.44 eV, is well under HSE06's with spin–orbit coupling, 3.12, but HSE06 can overstate the gaps of such compounds, so either may be the nearer."], "on_the_method": {"known_error": "We have no test on bands as narrow as its electrons' and holes', whose masses depend strongly on the functional, and whose real carriers often hop as small polarons."}}, "run_times": {"this_property": ["r²SCAN single point with band energies, 2 runs (9 atoms, 72 k-points): 4 s (bands at 1 k-point) and 12 s (bands at 105 k-points) on 4 vCPUs (Intel Xeon).", "r²SCAN single point with band energies, 3 runs (9 atoms, 72 k-points): from 6 s (bands at 289 k-points) to 14 s (bands at 320 k-points) on 16 vCPUs (Intel Xeon), summing to 27 s.", "BoltzTraP2, band interpolation and Boltzmann transport (9 atoms, 3 bands, 358 irreducible k-points): 3 s on 4 vCPUs (Intel Xeon).", "Together these used 8.5 vCPU-minutes."]}}